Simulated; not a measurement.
{"formula": "DyCr4Al8", "space_group": "I4/mmm", "property": "magnetic ground state among collinear orders", "method": {"name": "r²SCAN", "program": "our DFT code", "known_error": "On metals of V to Ni other than oxides and halides in our tests, it told rightly whether a magnet has a net moment or is an antiferromagnet in 82 of 96, made strong magnets' net moments 14% too large on average, and gave moments to 13 of 22 that have no magnetic order. Its competing phases and elements may have used one too. Put on one zero, their energies agreed within 0.13 meV per atom in nine of ten, but about one magnetic run in fifty ended in another state."}, "notes": ["The moments are spins alone, and a site's is that within a sphere whose radius is about 0.4 of its atom's shortest bond.", "Dy is calculated as trivalent, with its 4f electrons held in the core, so their moment and levels are left out. Its PAW file is pslibrary's, regenerated with an added f projector that was set by agreement with VASP.", "r²SCAN can give a metal moments that are too large, or that the real one lacks, and can choose the wrong order."], "caution": "Some of these results are doubtful; see the notes after them.", "values": {"magnetic_order_without_4f_moments": "antiferromagnetic", "kind_of_order_is_decided_in_this_method": true, "net_moment_without_4f_moments_μB_per_formula_unit": 0.0, "site_moments_without_4f_moments_μB": {"Cr": [2.89, -2.89]}, "list_of_orders": [{"order": "the ground state's order (spins opposed in all of the Cr–Cr pairs at 2.59 Å and none at 4.50 Å)", "energy_meV_per_magnetic_atom": -497}, {"order": "spins opposed in all of the Cr–Cr pairs at 2.59 Å and half at 4.50 Å", "energy_meV_per_magnetic_atom": -292}, {"order": "spins opposed in all of the Cr–Cr pairs at 2.59 Å and all at 4.50 Å", "energy_meV_per_magnetic_atom": -208}, {"order": "spins opposed in half of the Cr–Cr pairs at 2.59 Å and half at 4.50 Å", "energy_meV_per_magnetic_atom": -134}, {"order": "parallel spins", "energy_meV_per_magnetic_atom": 0}]}, "structure": {"cell": {"a": 9.006, "c": 5.187}, "sites": [["Dy", "2a", 0, 0, 0], ["Cr", "8f", 0.25, 0.25, 0.25], ["Al", "8i", 0.3485, 0, 0], ["Al", "8j", 0.2747, 0.5, 0]], "relaxed_in": "r²SCAN", "starting_structure": "a calculated one from the Materials Project"}, "ground_state": {"method": "r²SCAN", "program": "our DFT code", "energy_above_hull_meV_per_atom": 0}, "notes_on_the_results": {"notes": ["By their coarse meshes of k-points, the list's energies can be several meV off.", "Spins are opposed in all of the Cr–Cr pairs at 2.59 Å. The spins form alternating (001) layers, 2.6 Å apart.", "This is the lowest state found from 22 collinear starts. The list's distances and energies, per Cr, are from rougher runs with fewer k-points, on one structure close to the final one. With the two compared states relaxed and with the full k-points, this state lies 407 meV per Cr below parallel spins. The list leaves out further states, from +30 up."]}}